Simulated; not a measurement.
{"formula": "BaSr2Np3N8", "space_group": "R3m", "property": "magnetic ordering temperature, exchange couplings and magnons", "method": {"name": "r²SCAN fit to collinear orders' energies, with a classical Monte Carlo", "program": "The DFT code and UppASD 6.0.2", "known_error": "Our tests had too few crystals with such spins to give its error."}, "notes": ["These values belong to the calculated collinear order, which may well not be the real one, and another order would have others.", "The couplings are from the energies of collinear orders, with the relaxed crystal held. 14 runs were made, in cells of up to 28 atoms. The k-meshes have 24 to 50 points.", "The Curie–Weiss temperature is much rougher than an ordering temperature, and can have the wrong sign where couplings compete.", "With the same couplings, quantum spins S would have mean-field and Curie–Weiss temperatures (S + 1)/S times as large as these classical ones.", "The remaining notes are on the crystal's structure and ground state.", "A partly filled 5f shell has several states in r²SCAN, and a calculation can end in one that is up to 0.1 eV per atom above the lowest, with another gap and another ranking of the magnetic orders.", "The ground state's moments on neptunium are the spins alone, without the orbital moments that spin–orbit coupling brings. The real moments on neptunium, and their order, may be quite different, or they may vanish.", "r²SCAN puts the filled 5f levels of neptunium too high and the empty ones too low, so the real gap may be much wider than r²SCAN's.", "With spin–orbit coupling a gap in r²SCAN is usually too narrow, so it needn't be nearer the real one than the gap without.", "r²SCAN can choose the wrong magnetic order, or give one to a crystal that really has none."], "caution": "Some of these results are doubtful; see the notes after them.", "structure": {"cell": {"a": 6.977, "c": 17.875}, "sites": [["Ba", "3a", 0, 0, 0], ["Sr", "3a", 0, 0, 0.2306], ["Sr", "3a", 0, 0, 0.6175], ["Np", "9b", 0.167, 0.833, 0.4513], ["N", "3a", 0, 0, 0.3899], ["N", "3a", 0, 0, 0.8435], ["N", "9b", 0.138, 0.862, 0.7267], ["N", "9b", 0.1918, 0.8082, 0.1763]], "relaxed_in": "r²SCAN", "starting_structure": "a calculated one from the Alexandria database"}, "values": {"curie_temperature_K": null}, "ground_state": {"method": "r²SCAN", "program": "dft", "energy_above_hull_meV_per_atom": 22, "magnetic_order": "ferrimagnetic", "kind_of_order_is_decided_in_this_method": false}, "notes_on_the_results": {"notes": ["Because of the f moments of Np, none of the figures below is given as a value.", "They are fitted to E = −Σ J e·e over pairs of unit vectors, so a positive J favours parallel spins. There are 7 couplings, out to 7.2 Å, which take in those of longer bonds. Of the couplings, 2 are too small to tell from none, and taken as none. The fit has no separate term for one bond within that reach, at 7.19 Å, so its coupling is either missing or taken in by others. The fit misses the energies by 0.01 meV per spin, where those energies span 9.0 meV per spin. The spins are Np 1.0 μB, by the orders' net moments. Spin–orbit coupling is left out, and the functional describes the f moments of Np badly, so what follows may be far from the truth.", "The chief couplings in meV, each with the first atom's number of such neighbours and how their spins lie: Np–Np −3.42 (2 at 3.49 Å, 67% opposed), −3.27 (2 at 3.49 Å, 67% opposed), +0.30 (4 at 6.98 Å, parallel), −0.07 (2 at 6.98 Å, parallel), −0.02 (4 at 7.19 Å, parallel).", "All of one atom's couplings add up to: Np +5.43 meV. In such a sum each counts as positive where it favours this order. In the model, parallel spins lie 8.9 meV per spin above this order, with the structure held.", "Cooled in UppASD, the model ends in a spiral or canted state, 1.2 meV per spin below this order. That gain is 30.7% of the cooled state's energy. In that state the Np–Np pairs at 3.49 Å that are parallel in this order have a mean cosine of −0.50, and the Np–Np pairs at 3.49 Å that are opposed in this order have a mean cosine of −0.50.", "In a classical Monte Carlo (UppASD) the cooled state orders at 6.9 K, against 30 K in mean field. That state isn't the collinear order that was calculated. In one direction its order has next to no stiffness, since its layers or chains are hardly coupled or since couplings cancel, and a lone layer or chain of such spins never quite orders. So the Monte Carlo's figure is only an estimate: the temperature at which the order spreads across the finite sample that was simulated, or across one of its layers. Whether and where the real crystal orders would depend on its anisotropy and on quantum fluctuations, which are left out. The Curie–Weiss temperature is −48 K for these classical spins. In a ferrimagnet the Curie–Weiss temperature describes only the susceptibility far above the transition, and says little about the transition itself.", "The remaining notes are on the crystal's structure and ground state.", "The magnetic order is undecided, since the lowest states are too close to rank with confidence."]}, "run_times": {"this_property": ["r²SCAN single point, 4 runs (spin-polarised): from 77 s (14 atoms, 50 k-points) to 2.8 min (28 atoms, 25 k-points) on 4 vCPUs (Intel Xeon), summing to 8.1 min.", "r²SCAN single point, 10 runs (28 atoms, spin-polarised): from 49 s (25 k-points) to 2.2 min (24 k-points) on 16 vCPUs (Intel Xeon), summing to 14 min.", "UppASD, classical Heisenberg Monte Carlo temperature scan with the model's ground state (3 spins and 21 couplings per cell, supercells of some thousands of spins): 33 s on 16 vCPUs (Intel Xeon).", "Together these used 4.5 vCPU-hours."]}}